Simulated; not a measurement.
{"subject": "a clean grain boundary", "material": "Rh (fcc)", "boundary": "Σ3 (11-1)/(-1-15)[1-10] asymmetric tilt boundary", "method": "Plane-wave PAW DFT in our DFT code, at 0 K, without vibrations or spin–orbit coupling. The cell is a periodic bicrystal of 39 atoms, with two equivalent boundaries about 14 Å apart. r²SCAN relaxed its atoms (to 0.01 eV/Å, from a shaken start in place of the program's test for saddles) and its third vector, with the other two held at r²SCAN's bulk lattice. The boundary's energy is the bicrystal's excess over the perfect crystal, on the same k-points in the plane. The work of separation is the energy to part one boundary into two faces in the same repeat, so it has no plastic work and no larger reconstruction. The faces are as the cut leaves them, and may keep part of the boundary. r²SCAN relaxed the faces on a coarser mesh, and their energy is on the bicrystal's. The values in PBEsol and RPBE are single points on r²SCAN's structures, scaled evenly to each method's own bulk volume. The bicrystal's mesh has 190 k-points, a Gaussian smearing of 0.15 eV is extrapolated to none, and the smooth cutoff's middle is 450 eV in r²SCAN, 450 eV in PBEsol and 450 eV in RPBE. The search for lower electronic states was on for these energies.", "search": "Potentials only proposed the structures. 9,865 trials, many with annealing, varied the grains' slide and the boundary's number of atoms, in repeats of up to 3 coincidence cells. Most ran on the learned potential NEP89, and the learned potential PET-MAD ranked the best. The first two searches, which were independent, did not end on the same energy. r²SCAN relaxed 4 candidates, and this is the lowest that ended soundly, or the simplest within 0.003 J/m² plus 0.7% of it. The cut is the weakest that the potential found among 14 flat and wavy ones, with the two weakest compared in r²SCAN.", "lab_check": "This sort missed its lab check, of clean boundaries in metals. The median of three of our higher-energy boundaries stood for a polycrystal. The energies were measured hot, and ours are at 0 K. Works of separation are unchecked.", "our_tests": "These are of samples from all our crystals. Of 62 boundaries searched again, about three times as long and from other seeds, 4 fell by 3 to 5% in energy and no other by over 1%. In 30, grains 1.7 times as thick changed the energy by 1.3% on average (at most 6.5%), and the excess volume by 0.03 Å (10% of its mean). Relaxing 13 again, with no symmetry and the program's own tolerances and test for saddles, left 12 within 0.5%, while one grain of the other transformed. On six, VASP's r²SCAN was within 3% of our DFT code's in the work of separation, and in the energy within 4%, or 0.003 J/m² for a twin of 0.02.", "geometry": {"disorientation_deg": 60.0, "lower_grain's_directions": {"x": "[1-10]", "y": "[-1-1-2]"}, "r²SCAN_lattice_constants_A": [3.801, 3.801, 3.801], "in_series": ["the misorientation of the (111) twin, on other planes through [1-10], at 70.5° (the plane's inclination to (111))"]}, "boundary_energy_J_m2": {"r²SCAN": 1.271, "PBEsol": 1.4, "RPBE": 1.141}, "work_of_separation_J_m2": {"r²SCAN": 3.72, "PBEsol": 4.0, "RPBE": 2.9}, "agreement": "The methods agree on the sign of the boundary's energy, and span 20% of r²SCAN's value. The methods agree on the sign of the work of separation, and span 30% of r²SCAN's value.", "r²SCAN_form": {"about": "A bond joins atoms within 3.24 Å. An atom is disturbed if its nearest shells, of twelve or more atoms, lie, as a root mean square, over a tenth of the shortest bond from their places in either grain. A hole's radius is the distance from its middle to the nearest nucleus. Counts are for one boundary.", "excess_volume_A3_per_A2": 0.23, "repeat_in_coincidence_cells": 1, "repeat's_area_A2": 18.8, "the_boundary's_plane_is": "no mirror or glide plane", "disturbed_atoms_per_nm2": 32.0, "net_bonds_missing_per_nm2": 21.3, "bonds_cut_in_separation_per_nm2": 32.0, "shortest_distances_A": {"bicrystal": {"Rh–Rh": 2.49}, "bulk": {"Rh–Rh": 2.69}}, "roomiest_hole's_radius_A": {"bicrystal": 2.02, "bulk": 1.9}}, "r²SCAN_sites": {"about": "The 7 most disturbed of the boundary's unlike sites, and then the bulk's.", "columns": ["element", "height_over_the_boundary_A", "in_each_repeat", "bonds", "shortest_bond_A", "mean_bond_A", "voronoi_volume_A3", "bader_charge_e"], "rows": [["Rh", 0.52, 1, 10, 2.49, 2.6, 13.6, -0.02], ["Rh", 0.9, 1, 11, 2.59, 2.72, 14.9, 0.0], ["Rh", -1.5, 1, 11, 2.49, 2.66, 13.9, 0.0], ["Rh", -1.29, 1, 11, 2.67, 2.73, 15.2, -0.01], ["Rh", 1.64, 1, 10, 2.55, 2.68, 15.0, 0.02], ["Rh", -1.5, 1, 11, 2.6, 2.67, 14.1, -0.03], ["Rh", 2.54, 1, 12, 2.58, 2.68, 13.5, -0.01], ["Rh", "bulk", null, 12, 2.69, 2.69, 13.7, 0.0]]}, "r²SCAN_other_forms": [{"repeat_in_coincidence_cells": 1, "boundary_energy_J_m2": 1.337, "excess_volume_A3_per_A2": 0.18}, {"repeat_in_coincidence_cells": 1, "boundary_energy_J_m2": 1.338, "excess_volume_A3_per_A2": 0.21}], "r²SCAN_structure": {"about": "The relaxed bicrystal, in Cartesian Å. One boundary lies at z = 14.49, and the other at about -2.", "cell": [[2.687, 0.0, 0.0], [1.344, 6.982, 0.0], [-1.344, -3.05, 28.985]], "atoms": ["Rh 3.36 6.57 2.05", "Rh 0.67 1.94 2.10", "Rh 2.02 4.29 2.11", "Rh 0.67 0.38 4.25", "Rh 2.02 2.72 4.27", "Rh 3.36 5.05 4.31", "Rh 2.02 1.16 6.45", "Rh 0.67 3.49 6.47", "Rh 2.02 5.82 6.49", "Rh 0.67 1.94 8.63", "Rh 2.02 4.26 8.67", "Rh 2.02 -0.38 8.70", "Rh 2.02 2.69 10.83", "Rh 3.36 5.04 10.85", "Rh 0.67 0.41 10.90", "Rh 0.67 -1.15 12.99", "Rh 0.67 3.44 13.00", "Rh 2.02 1.14 13.21", "Rh 2.02 4.38 15.02", "Rh 0.67 0.03 15.39", "Rh 0.67 2.52 16.13", "Rh -0.67 -1.72 17.03", "Rh 2.02 0.80 17.66", "Rh 2.02 3.37 18.36", "Rh 0.67 -0.98 19.20", "Rh 0.67 1.58 19.86", "Rh 0.67 4.14 20.55", "Rh 2.02 -0.21 21.38", "Rh 2.02 2.36 22.07", "Rh 0.67 -2.07 22.73", "Rh 0.67 0.56 23.57", "Rh 0.67 3.13 24.27", "Rh -0.67 -1.33 24.90", "Rh 2.02 1.41 25.80", "Rh 2.02 3.90 26.54", "Rh 0.67 -0.45 26.92", "Rh 0.67 2.79 28.72", "Rh 2.02 0.50 28.93", "Rh 0.67 -1.90 28.94"]}, "notes_on_the_results": {"doubts": ["In r²SCAN the cleaved cell is spin-polarised."]}, "run_times": ["search for the boundary's low forms, on the learned potential NEP89 (in LAMMPS) and the learned potential PET-MAD, 4 runs: 795 to 1,139 s each on 16 vCPUs (AMD EPYC).", "r²SCAN relaxation of the bulk, in our DFT code (1 atoms): 15 s on 16 vCPUs (AMD EPYC).", "r²SCAN relaxation of one form of the boundary, with single points of it and of the perfect crystal, in our DFT code, 4 runs (36 to 42 atoms): 164 to 198 s each on 16 vCPUs (AMD EPYC).", "r²SCAN single points of the bicrystal and the perfect crystal, in our DFT code, 3 runs (36 to 39 atoms): 1,197 to 1,374 s each on 16 vCPUs (AMD EPYC).", "search for the weakest cut, on the learned potential PET-MAD (39 atoms): 39 s on 16 vCPUs (AMD EPYC).", "r²SCAN relaxation and single point of the cleaved cell, in our DFT code, 2 runs (39 atoms): 980 to 1,057 s each on 16 vCPUs (AMD EPYC).", "PBEsol relaxation of the bulk, in our DFT code (1 atoms): 12 s on 16 vCPUs (AMD EPYC).", "PBEsol single points of the bicrystal and the perfect crystal, in our DFT code (39 atoms): 547 s on 16 vCPUs (AMD EPYC).", "PBEsol single point of the cleaved cell, in our DFT code (39 atoms): 186 s on 16 vCPUs (AMD EPYC).", "RPBE relaxation of the bulk, in our DFT code (1 atoms): 13 s on 16 vCPUs (AMD EPYC).", "RPBE single points of the bicrystal and the perfect crystal, in our DFT code (39 atoms): 778 s on 16 vCPUs (AMD EPYC).", "RPBE single point of the cleaved cell, in our DFT code (39 atoms): 228 s on 16 vCPUs (AMD EPYC)."]}